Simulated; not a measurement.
{"series": "Al(CH3)2Cl* + TiF4* → Al(CH3)2ClF* + TiF3*, on the clean faces of conductors", "what_changes": "the face", "about": "These values are gathered from the members' own records, and the series may have further members that aren't given here. A pair of members is compared in the methods that have both. The methods disagree on it if two put it in opposite orders, each by more than any stated margin, and it's otherwise too close to tell if one is within that margin. Signs are counted likewise. A percentage is null where the mean size is within the margin. Agreement between methods doesn't show that they're right.", "quantities": [{"quantity": "the reaction's energy, in eV", "methods_and_checks": ["Plane-wave PAW DFT. rev-vdW-DF2 made the structures and vibrations, from starts that learned potentials proposed, and r²SCAN+rVV10, optB88-vdW and RPBE are single points on those structures. optB88-vdW is close kin to rev-vdW-DF2, so their agreement shows little, and RPBE has no dispersion, so it binds large fragments too weakly. A star marks what is adsorbed. Each fragment is alone in its cell on a clean face, where a film that grows is crowded and rough. Energies are electronic, with no zero-point energy unless they say so. Against 9 binding energies of H, O and small molecules on Ru, Rh and Ir, derived from measurements, the mean absolute error was 0.33 eV (29% of the mean size) in rev-vdW-DF2, 0.49 (43%) in r²SCAN+rVV10, 0.33 (29%) in optB88-vdW and 0.29 (25%) in RPBE. In rev-vdW-DF2, all of them were too strong. RPBE's error is mostly that of NH₃ and two alkanes, which it binds too weakly or not at all. In rev-vdW-DF2, 7 differences between them of over 0.2 eV (0.61 on average) were 25% off, and 100% had the right sign. So rev-vdW-DF2 missed our pass mark (0.2 eV and 25%, with differences under 50% off and 85% right in sign). Trends between faces are barely tested. No measured case had a halogen, a precursor or a large ligand, or was on Mo or a compound. In all 26 whole reactions that were checked against tabulated enthalpies (of metal halides, carbonyls and RuO₄), all four methods put the way from the gaseous precursor to the film too far uphill, by a mean 1.6 to 1.9 eV a molecule (47% to 57% of the mean size). Their spread doesn't show this error, and how it's shared among the steps is unknown."], "members": [{"member": "Al₃Ti(110)", "note": "TiF3* has a moment in r²SCAN+rVV10 that differs from rev-vdW-DF2's by over 2 μB, so that energy may include the slab's own magnetism.", "rev-vdW-DF2": 0.27, "r²SCAN+rVV10": 0.18, "optB88-vdW": 0.14, "RPBE": -0.08}, {"member": "γ-TiAl(110)", "note": "TiF3* has a moment, but r²SCAN+rVV10 would make the whole slab a magnet. So that method ran without spin, and its energy includes rev-vdW-DF2's change with spin, of -0.01 eV. TiF3* has a moment in RPBE that differs from rev-vdW-DF2's by over 2 μB, so that energy may include the slab's own magnetism.", "rev-vdW-DF2": 0.47, "r²SCAN+rVV10": 0.65, "optB88-vdW": 0.35, "RPBE": 0.15}]}, {"quantity": "the barrier, as the rise from the reactants to the highest of them, the top and the products, in eV"}]}